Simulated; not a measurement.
{"material": "amorphous SiO₂/largely crystalline HfO₂ with an oxide layer of 50% Al and 50% Tm", "family": "dipole layers between amorphous silica and largely crystalline hafnia", "design": {"dopant": "Tm", "codopant": "Al", "share": 50}, "added_cations_1e14_per_cm2": {"Al": 3.63, "Tm": 3.63}, "method": "Learned potentials made this structure. NEP89 quenched the two films, and PET-MAD relaxed them, and then, with every mass set to 25 u, melted the middle of the stack at 5000 K, held it at 3200 K for 4.5 ps, cooled it to 1400 K in 9 ps and then to 100 K, and relaxed it. r²SCAN in our DFT code at 500 eV (PAW, Γ point, dipole correction) then relaxed it for up to 12 steps, towards 0.12 eV/Å. Atoms tagged 0 stayed where the potentials put them, and those tagged 2 moved as one body. The undoped stacks' and crystalline oxides' values were calculated beforehand in our DFT code, with the same PAW files. A threshold shift is the vacuum step of a blank, which is the same stack with a layer of HfO₂, less this stack's. The learned potential is poor for open 4f shells, so it melted Lu in place of Tm, and only the DFT relaxation tells the two apart. There Tm is trivalent, with its 4f electrons held in the core, so their levels are left out of the gap.", "check_against_measurements": "This method missed its check: for six elements, differences between mean shifts were 0.32 V off, where 0.25 was allowed and predicting no change gives 0.44. That supports a large change's direction, and not its size. The other quantities are unchecked. Measured with Al alone, in other stacks: +40 mV for each 10¹⁴/cm² (Suarez-Segovia et al., IEEE Electron Device Letters), and +0.12 V for 0.56 nm of its oxide (Zheng et al., IEEE Transactions on Electron Devices, 2022). No measured shift was compared for Tm.", "limits": "There is no silicon channel, gate metal or fixed charge, and the layer was put at the interface by hand. The potentials have no explicit long-range electrostatics. PET-MAD's energies favour large dipoles more than r²SCAN's do, so it probably exaggerates differences between layers. The slab's free faces can set its gap. The melt's height is fixed by an assumed volume for each oxide, which the added thickness mostly repeats.", "note": "This is one small glass. Its step scatters from glass to glass by 0.6 to 1.2 V, depending on the layer, so only the mean of many is a prediction. A state's shares are as our DFT code divides it among the atoms, and another division would give other shares.", "caution": "Some of these results are doubtful; see the notes after them.", "zero_of_the_shifts": "The blank only adds HfO₂ to HfO₂, which should shift nothing, yet its vacuum step lies 0.26 ± 0.05 V from that of the stack with no layer, for an unknown cause. So the zero of these shifts is unsure by about that much, and those from the blank were mostly more negative than the measured ones. This layer's mean shift is negative from the blank and positive from the stack with no layer, so the calculation doesn't show which way it moves a threshold.", "threshold_shift_of_all_cells_V": {"mean": -0.088, "standard_error": 0.086, "cells": 127, "mean_from_the_stack_with_no_layer": 0.173}, "r2SCAN": {"vacuum_step_hafnia_less_silica_eV": -1.208, "slab_gap_eV": 4.094, "highest_filled_state_shares": {"Si": 0.01, "O": 0.95, "Hf": 0.03, "Al": 0.0, "Tm": 0.0}, "lowest_empty_state_shares": {"Si": 0.0, "O": 0.4, "Hf": 0.59, "Al": 0.01, "Tm": 0.0}, "threshold_shift_V": -0.408, "largest_force_left_eV_per_angstrom": 0.102, "dopants": {"Al": {"effective_coordination_number": 3.87, "oxygen_bond_angstrom": 1.762, "share_of_its_oxygens_on_Si": 0.27, "share_of_its_oxygens_on_Hf": 0.8}, "Tm": {"effective_coordination_number": 5.16, "oxygen_bond_angstrom": 2.225, "share_of_its_oxygens_on_Si": 0.37, "share_of_its_oxygens_on_Hf": 0.74}}, "Si_O_Si_bridges": 40, "oxygens_on_one_Si": 16, "O_O_bonds": 0}, "structure_from_the_learned_potentials": {"cell_angstrom": [10.5, 10.5, 29.0], "elements": "Si O Si O O O O O O Si O O O O Si Si O Si O Si O O O O Si O Si Si O O Si O O Si Si Si O O O Si O Si O O O Si Si Si Si O O O O O O O O O O O Si Si O O Si O O Si O O O O Hf O O O O O O O O O O O Hf Hf Hf O Hf O O O O O Hf Hf O O Hf O Hf O O O Hf O O O O Hf Hf O O Hf O O O O Hf Hf O O Hf Hf O O Hf O O Hf O O O Hf Hf O O O Hf O Hf O Hf O Al O O O O O Al O O O Tm O Al O O Tm Al O Tm Tm", "tags": "11101010110010101110000110000110000010011010110111100110111000100001110011112122211211121222111221212222121122212221211121121112211112211221222211111111111111111111", "positions_angstrom": [[7.97, 9.445, 11.617], [0.069, 0.926, 10.516], [3.204, 9.742, 11.71], [9.895, 1.526, 6.307], [3.707, 3.462, 12.681], [2.95, 8.216, 5.585], [1.58, 9.655, 11.988], [3.954, 6.67, 9.01], [3.085, 3.213, 15.817], [1.764, 4.231, 16.079], [7.539, 0.433, 5.539], [5.524, 9.154, 5.51], [7.675, 7.858, 11.525], [8.316, 4.594, 7.951], [0.773, 5.869, 11.042], [4.426, 3.384, 8.833], [2.15, 9.583, 15.573], [7.194, 4.706, 9.072], [1.753, 4.943, 11.855], [0.412, 2.685, 6.85], [1.203, 8.597, 7.496], [1.874, 0.763, 8.475], [1.94, 2.366, 6.434], [7.04, 6.202, 9.613], [6.442, 7.109, 10.805], [10.326, 4.081, 6.285], [7.068, 9.426, 5.98], [8.041, 10.284, 8.58], [0.317, 2.795, 8.479], [5.645, 8.3, 10.057], [1.463, 10.184, 16.953], [9.375, 7.399, 7.531], [2.1, 6.208, 7.08], [9.219, 7.242, 5.913], [4.06, 9.236, 6.24], [2.875, 1.327, 7.285], [7.799, 4.912, 12.601], [3.12, 4.274, 8.505], [8.546, 5.795, 5.588], [8.82, 4.211, 11.515], [7.152, 10.171, 12.751], [1.636, 7.568, 6.307], [7.178, 9.873, 15.625], [5.764, 4.244, 8.48], [7.528, 3.832, 10.447], [3.36, 2.4, 11.436], [8.265, 1.59, 6.416], [4.262, 8.255, 9.249], [0.367, 8.714, 11.417], [4.621, 3.027, 10.455], [7.762, 10.137, 10.152], [0.289, 7.352, 5.38], [3.415, 0.221, 6.241], [9.762, 5.303, 10.797], [3.261, 9.078, 10.219], [9.588, 9.929, 8.244], [5.532, 6.302, 11.899], [1.641, 1.565, 13.687], [0.634, 7.222, 11.964], [7.849, 1.303, 7.994], [10.303, 8.498, 8.294], [2.657, 5.803, 8.554], [1.429, 6.065, 9.564], [7.112, 9.356, 7.612], [8.732, 4.411, 6.407], [4.313, 8.902, 7.791], [8.168, 8.371, 5.379], [0.998, 1.712, 9.526], [10.421, 9.963, 17.241], [0.07, 8.358, 9.872], [4.19, 2.051, 7.93], [7.878, 3.098, 5.914], [6.982, 0.904, 14.341], [5.296, 4.751, 17.103], [0.791, 5.488, 19.975], [8.161, 4.145, 17.912], [0.705, 4.257, 23.62], [3.907, 0.695, 19.955], [4.206, 4.258, 23.62], [0.706, 9.506, 23.621], [9.458, 1.848, 21.611], [7.221, 6.746, 17.563], [4.801, 1.394, 14.922], [7.706, 9.505, 23.62], [6.582, 8.683, 16.978], [5.871, 3.932, 12.202], [6.241, 4.725, 18.836], [4.207, 9.506, 23.62], [2.835, 1.168, 15.11], [5.957, 9.823, 21.801], [5.955, 1.85, 21.611], [9.457, 9.823, 21.8], [9.84, 6.185, 17.896], [8.531, 4.94, 15.394], [2.592, 5.15, 19.122], [2.455, 8.356, 23.191], [4.203, 7.066, 23.558], [5.906, 2.784, 18.831], [9.457, 3.106, 23.193], [8.94, 1.408, 14.433], [4.207, 5.691, 22.09], [7.708, 4.256, 23.621], [7.709, 7.064, 23.561], [4.208, 1.816, 23.567], [2.064, 8.664, 19.854], [2.456, 4.575, 21.802], [5.693, 10.011, 18.108], [2.403, 9.364, 18.017], [9.457, 4.57, 21.798], [5.957, 3.106, 23.194], [9.457, 8.355, 23.192], [9.472, 1.839, 18.197], [0.706, 7.064, 23.565], [4.208, 0.444, 22.095], [2.451, 7.102, 21.607], [4.429, 5.193, 19.879], [0.707, 1.815, 23.566], [4.099, 8.972, 12.808], [9.016, 7.244, 19.324], [4.978, 7.46, 13.825], [2.458, 1.853, 21.612], [6.459, 2.306, 12.83], [9.555, 0.042, 18.984], [2.456, 3.108, 23.195], [7.753, 0.513, 19.991], [0.188, 8.463, 19.676], [5.224, 3.389, 15.693], [5.958, 4.573, 21.802], [5.957, 7.099, 21.609], [5.9, 0.964, 19.41], [7.732, 5.769, 19.991], [1.008, 0.444, 19.914], [6.925, 2.423, 15.893], [7.708, 0.441, 22.093], [0.706, 5.693, 22.091], [5.835, 4.573, 14.191], [4.835, 8.017, 15.918], [7.706, 1.814, 23.563], [0.708, 0.443, 22.094], [2.922, 7.185, 18.859], [7.709, 5.69, 22.091], [9.46, 7.098, 21.609], [5.956, 8.356, 23.191], [2.458, 9.827, 21.803], [7.418, 5.516, 14.213], [2.077, 2.545, 10.496], [9.595, 3.008, 12.103], [3.537, 6.185, 14.038], [1.96, 1.209, 16.945], [3.642, 0.831, 11.733], [2.568, 4.878, 13.345], [2.371, 5.437, 17.057], [8.29, 8.914, 18.512], [0.415, 3.699, 16.816], [9.009, 2.711, 16.158], [1.965, 3.189, 19.136], [2.374, 1.64, 19.79], [1.389, 4.683, 14.601], [9.574, 9.5, 12.076], [10.145, 3.846, 18.858], [8.448, 5.632, 16.978], [6.857, 7.124, 14.349], [10.346, 1.198, 12.672], [2.96, 7.62, 16.689]]}, "structure_after_r2SCAN": {"cell_angstrom": [10.5, 10.5, 29.0], "elements": "Si O Si O O O O O O Si O O O O Si Si O Si O Si O O O O Si O Si Si O O Si O O Si Si Si O O O Si O Si O O O Si Si Si Si O O O O O O O O O O O Si Si O O Si O O Si O O O O Hf O O O O O O O O O O O Hf Hf Hf O Hf O O O O O Hf Hf O O Hf O Hf O O O Hf O O O O Hf Hf O O Hf O O O O Hf Hf O O Hf Hf O O Hf O O Hf O O O Hf Hf O O O Hf O Hf O Hf O Al O O O O O Al O O O Tm O Al O O Tm Al O Tm Tm", "tags": "11101010110010101110000110000110000010011010110111100110111000100001110011112122211211121222111221212222121122212221211121121112211112211221222211111111111111111111", "positions_angstrom": [[7.922, 9.319, 11.556], [-0.008, 0.898, 10.447], [3.16, 9.647, 11.696], [9.895, 1.526, 6.307], [3.694, 3.333, 12.681], [2.95, 8.216, 5.585], [1.526, 9.585, 11.939], [3.954, 6.67, 9.01], [3.019, 2.803, 15.674], [1.689, 3.789, 15.914], [7.539, 0.433, 5.539], [5.524, 9.154, 5.51], [7.726, 7.722, 11.448], [8.316, 4.594, 7.951], [0.788, 5.81, 11.017], [4.426, 3.384, 8.833], [2.066, 9.277, 15.275], [7.208, 4.633, 9.072], [1.864, 4.948, 11.78], [0.412, 2.685, 6.85], [1.203, 8.597, 7.496], [1.874, 0.763, 8.475], [1.94, 2.366, 6.434], [7.028, 6.106, 9.633], [6.426, 7.036, 10.787], [10.326, 4.081, 6.285], [7.068, 9.426, 5.98], [8.041, 10.284, 8.58], [0.317, 2.795, 8.479], [5.669, 8.256, 10.041], [1.431, 9.746, 16.714], [9.375, 7.399, 7.531], [2.1, 6.208, 7.08], [9.219, 7.242, 5.913], [4.06, 9.236, 6.24], [2.875, 1.327, 7.285], [7.747, 4.843, 12.487], [3.12, 4.274, 8.505], [8.546, 5.795, 5.588], [8.83, 4.12, 11.485], [6.928, 9.916, 12.617], [1.636, 7.568, 6.307], [7.164, 9.593, 15.488], [5.764, 4.244, 8.48], [7.574, 3.695, 10.385], [3.332, 2.295, 11.428], [8.265, 1.59, 6.416], [4.28, 8.239, 9.239], [0.31, 8.627, 11.414], [4.584, 2.959, 10.437], [7.746, 10.096, 10.138], [0.289, 7.352, 5.38], [3.415, 0.221, 6.241], [9.807, 5.178, 10.771], [3.248, 9.013, 10.205], [9.588, 9.929, 8.244], [5.48, 6.266, 11.872], [1.616, 1.372, 13.644], [0.573, 7.139, 11.964], [7.849, 1.303, 7.994], [10.303, 8.498, 8.294], [2.657, 5.803, 8.554], [1.416, 6.07, 9.542], [7.112, 9.356, 7.612], [8.732, 4.411, 6.407], [4.313, 8.902, 7.791], [8.168, 8.371, 5.379], [0.967, 1.684, 9.509], [10.377, 9.577, 16.972], [0.03, 8.307, 9.867], [4.19, 2.051, 7.93], [7.878, 3.098, 5.914], [6.876, 0.596, 14.23], [5.166, 4.335, 16.909], [0.753, 5.033, 19.729], [8.125, 3.702, 17.667], [0.696, 3.752, 23.346], [3.878, 0.182, 19.672], [4.197, 3.752, 23.346], [0.697, 9.001, 23.347], [9.449, 1.343, 21.337], [7.104, 6.25, 17.339], [4.766, 1.034, 14.735], [7.697, 9.0, 23.346], [6.611, 8.25, 16.739], [5.888, 3.776, 12.103], [6.209, 4.299, 18.591], [4.198, 9.001, 23.346], [2.825, 0.783, 14.986], [5.948, 9.318, 21.527], [5.946, 1.345, 21.337], [9.448, 9.318, 21.526], [9.813, 5.742, 17.675], [8.504, 4.613, 15.192], [2.572, 4.674, 18.922], [2.446, 7.85, 22.917], [4.194, 6.561, 23.284], [5.906, 2.346, 18.593], [9.448, 2.601, 22.919], [8.84, 1.087, 14.245], [4.198, 5.186, 21.816], [7.7, 3.752, 23.347], [7.7, 6.559, 23.287], [4.199, 1.311, 23.293], [2.112, 8.18, 19.574], [2.447, 4.07, 21.528], [5.72, 9.546, 17.888], [2.294, 8.778, 17.696], [9.448, 4.065, 21.524], [5.948, 2.601, 22.92], [9.448, 7.85, 22.918], [9.409, 1.399, 18.009], [0.698, 6.559, 23.29], [4.199, -0.061, 21.821], [2.442, 6.596, 21.333], [4.416, 4.718, 19.66], [0.698, 1.31, 23.292], [4.005, 8.842, 12.81], [9.066, 6.791, 19.131], [4.938, 7.292, 13.759], [2.449, 1.348, 21.338], [6.402, 2.155, 12.759], [9.535, -0.412, 18.741], [2.448, 2.603, 22.921], [7.727, 0.015, 19.734], [0.231, 7.977, 19.455], [5.137, 3.092, 15.42], [5.949, 4.068, 21.528], [5.948, 6.594, 21.335], [5.883, 0.517, 19.162], [7.769, 5.27, 19.734], [0.989, -0.039, 19.644], [6.83, 2.165, 15.68], [7.699, -0.064, 21.819], [0.697, 5.188, 21.817], [5.773, 4.462, 14.058], [4.768, 7.76, 15.785], [7.698, 1.309, 23.289], [0.699, -0.062, 21.82], [2.96, 6.69, 18.61], [7.7, 5.185, 21.817], [9.451, 6.594, 21.335], [5.948, 7.851, 22.916], [2.449, 9.322, 21.529], [7.373, 5.353, 14.133], [2.035, 2.474, 10.522], [9.582, 2.95, 12.164], [3.423, 6.066, 14.126], [2.055, 0.727, 16.912], [3.632, 0.725, 11.693], [2.558, 4.733, 13.312], [2.288, 4.963, 16.899], [8.314, 8.417, 18.258], [0.358, 3.225, 16.632], [8.932, 2.339, 15.987], [1.924, 2.733, 18.932], [2.351, 1.141, 19.467], [1.344, 4.365, 14.47], [9.511, 9.42, 12.058], [10.062, 3.393, 18.715], [8.407, 5.218, 16.797], [6.826, 6.966, 14.365], [10.32, 1.073, 12.608], [2.902, 7.08, 16.383]]}, "notes_on_the_results": {"known_limit": "Where our DFT code holds a lanthanide's 4f shell in the core, it uses pslibrary's PAW files with an added f projector. That projector was set by agreement with VASP, so a repeat in VASP isn't wholly independent. "}, "run_times": ["melt and quench of 2 cells with the learned potential PET-MAD, 64 runs (164 atoms): 3,037 to 5,929 s each on 4 vCPUs (AMD EPYC, Intel Xeon).", "r²SCAN relaxation in our DFT code, 127 runs (164 atoms): 94 to 840 s each on 16 vCPUs (AMD EPYC, Intel Xeon).", "HSE06 single point in our DFT code, 4 runs (164 atoms): 530 to 1,198 s each on 16 vCPUs (AMD EPYC, Intel Xeon)."]}